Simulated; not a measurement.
{"material": "amorphous Ti₈₃Nb₁₇ oxide", "family": "optical oxide films and glasses", "design": {"base": "Ti", "second": "Nb", "second_percent": 17, "third": null, "third_percent": 0, "fourth": null, "fourth_percent": 0}, "nominal_atomic_percent": {"Nb": 5.51, "O": 67.59, "Ti": 26.9}, "method": "One cell of this glass, which learned potentials quenched from the melt and DFT then relaxed. One cell's values scatter about the glass's. Springs kept the hot anions from pairing. So fast a quench leaves more disorder than a real glass has, and the composition may really crystallise or unmix. VASP then calculated the cells in r²SCAN+rVV10 at one k-point, without spin. A cell counts as relaxed if no force is over 0.15 eV/Å. A learned potential proposes how the ions follow a strain or a field, and directions in which it slides are pinned. That can leave one cell's modulus a fifth too high. The moduli are Voigt's averages, an upper bound. Neighbours are counted within 1.32 times the cation's usual distance to its three nearest anions, and their means are over the cations. The mean bond length averages each kind of bond's median. The formation energy is from the elements' crystals and molecules, whose runs had their own cutoff and k-meshes, with no correction. The electrons' responses are plain r²SCAN's. The spectrum is of independent electrons on a finer mesh, with the empty bands raised by HSE06's shift. Tauc's line is fitted where α is 30,000 to 200,000 per cm, and no gap is given where it ends well below the cells' lowest transitions. The index is at 633 nm, from ε∞ in a finite field, with that spectrum's dispersion.", "check_against_measurements": {"summary": "Against measurements on dense films and bulk glasses of oxides and oxynitrides, this method's mean error, and its root-mean-square error in a change, were: density 1% low and 5% (45 cases); Young's modulus 18% low and 21% (29 cases); index 1% high and 3% (34 cases); dielectric constant κ 3% low and 37% (76 cases); Tauc gap 13% low and 23% (31 cases, and 1 with no value). Over amorphous materials of all sorts, they were 1% high and 2% for 50 bond lengths, and 1% high and 13% for 53 coordination numbers. No formation energy or thermal conductivity was compared.", "properties": {"density": {"bar": "met", "least_change_taken_as_resolved": "12%"}, "Young's modulus": {"bar": "missed, with an error in a change of 21% (23% among films), against a bar of 11% and 64% for predicting no change", "least_change_taken_as_resolved": "26%"}, "refractive index": {"bar": "missed, with an error in a change of 4.1% among films, against a bar of 3.5% and 19% for predicting no change", "least_change_taken_as_resolved": "7%"}, "dielectric constant κ": {"bar": "missed, with an error in a change of 37% (45% among films), against a bar of 15% and 90% for predicting no change", "least_change_taken_as_resolved": "57%"}, "Tauc gap": {"bar": "missed, with an error in a change of 23%, against a bar of 9% and 39% for predicting no change", "least_change_taken_as_resolved": "26%"}, "mean bond length": {"bar": "missed, with an error in a change of 2.7% among films, against a bar of 2% and 22% for predicting no change", "least_change_taken_as_resolved": "4%"}, "mean coordination number": {"bar": "missed, with an error in a change of 13% (15% among films), against a bar of 10% and 69% for predicting no change", "least_change_taken_as_resolved": "17%"}}}, "atoms_in_the_cell": {"Nb": 6, "O": 69, "Ti": 27}, "density_g_per_cm3": 4.212, "youngs_modulus_gpa": 126.663, "mean_coordination": 5.818, "mean_bond_length_angstrom": 1.949, "formation_energy_ev_per_atom": -3.198, "static_dielectric_constant": 36.241, "refractive_index": 2.453, "tauc_gap_ev": 3.96, "bulk_modulus_gpa": 105.591, "shear_modulus_gpa": 48.714, "electronic_dielectric_constant": 5.639, "hse06_gap_between_levels_at_gamma_ev": 3.93, "failures": [], "structure_from_the_learned_potential": {"cubic_cell_side_angstrom": 10.53, "positions_angstrom": {"Nb": [[2.742, 6.466, 0.215], [7.932, 4.473, 0.868], [4.016, 1.3, 5.246], [10.158, 0.799, 9.078], [7.176, 1.842, 2.862], [1.329, 5.008, 2.83]], "O": [[7.15, 6.109, 1.507], [4.462, 7.2, 1.119], [6.078, 4.684, 10.366], [6.77, 2.59, 1.15], [4.09, 3.318, 5.659], [0.817, 6.814, 10.217], [8.227, 3.937, 9.409], [9.043, 7.79, 10.086], [2.221, 1.478, 5.906], [1.392, 7.692, 7.707], [6.075, 7.074, 6.274], [7.863, 0.419, 6.347], [4.01, 5.927, 9.466], [5.443, 10.279, 5.747], [0.166, 6.47, 2.666], [3.283, 6.002, 6.692], [5.589, 2.142, 3.991], [3.73, 10.415, 4.001], [1.819, 0.945, 1.015], [2.712, 4.814, 4.163], [6.803, 0.018, 2.559], [9.022, 1.116, 2.777], [8.579, 10.402, 9.535], [2.195, 9.49, 6.307], [0.744, 3.107, 2.225], [1.897, 4.749, 0.948], [10.091, 1.862, 0.067], [6.263, 9.872, 8.518], [4.085, 8.249, 7.565], [9.785, 5.991, 7.84], [7.994, 2.618, 4.521], [0.688, 8.824, 1.326], [6.915, 2.354, 7.383], [9.022, 8.444, 2.373], [4.372, 1.268, 7.247], [4.567, 4.107, 2.058], [7.498, 8.812, 4.809], [8.528, 4.187, 6.505], [0.715, 4.219, 6.729], [3.148, 2.288, 3.6], [10.461, 4.366, 4.17], [6.283, 7.228, 9.028], [1.874, 8.326, 3.872], [4.485, 1.329, 1.53], [5.967, 4.907, 4.452], [0.841, 6.614, 5.423], [0.545, 4.08, 9.534], [10.195, 1.831, 5.216], [1.08, 0.294, 3.516], [0.748, 9.681, 9.312], [3.207, 9.454, 1.775], [6.786, 8.542, 0.606], [5.273, 2.42, 9.37], [9.581, 2.255, 7.875], [10.308, 10.499, 7.04], [3.935, 7.682, 4.798], [8.469, 6.28, 5.17], [5.612, 8.195, 3.22], [2.602, 6.605, 2.228], [9.497, 5.383, 0.719], [5.983, 4.941, 7.494], [8.523, 3.561, 2.429], [3.112, 2.868, 10.454], [3.195, 0.022, 9.264], [2.804, 8.232, 9.95], [3.059, 3.594, 7.925], [1.446, 1.763, 8.983], [8.742, 8.409, 7.684], [10.146, 9.267, 4.899]], "Ti": [[6.138, 0.603, 7.322], [3.003, 0.829, 2.541], [7.567, 8.849, 9.399], [7.22, 8.82, 2.399], [4.869, 6.619, 7.785], [2.306, 7.645, 5.794], [10.355, 7.489, 8.629], [1.215, 2.863, 0.257], [3.62, 8.043, 2.906], [0.397, 9.158, 3.199], [2.617, 9.17, 8.196], [4.49, 3.915, 3.861], [0.834, 0.326, 5.595], [9.915, 2.519, 3.438], [1.997, 9.792, 0.322], [8.54, 2.261, 6.205], [2.615, 4.307, 6.392], [9.99, 7.225, 1.081], [8.781, 9.357, 6.124], [7.018, 5.417, 5.807], [4.855, 2.852, 0.712], [5.705, 8.522, 5.108], [10.045, 5.423, 5.644], [3.272, 1.973, 8.774], [5.887, 6.608, 0.216], [9.95, 4.114, 8.232], [6.494, 3.657, 8.693]]}}, "structure_relaxed_by_dft": {"cubic_cell_side_angstrom": 10.52, "positions_angstrom": {"Nb": [[2.738, 6.455, 0.217], [7.932, 4.465, 0.864], [4.022, 1.292, 5.237], [10.163, 0.802, 9.048], [7.169, 1.854, 2.856], [1.32, 5.018, 2.835]], "O": [[7.21, 6.135, 1.508], [4.462, 7.177, 1.123], [6.083, 4.71, 10.366], [6.776, 2.601, 1.124], [4.065, 3.312, 5.655], [0.799, 6.808, 10.21], [8.225, 3.945, 9.396], [9.025, 7.765, 10.078], [2.205, 1.494, 5.876], [1.398, 7.697, 7.685], [6.081, 7.077, 6.273], [7.848, 0.416, 6.353], [3.968, 5.918, 9.433], [5.436, 10.267, 5.747], [0.167, 6.494, 2.685], [3.305, 5.985, 6.674], [5.557, 2.139, 4.009], [3.726, 10.405, 3.993], [1.803, 0.942, 1.001], [2.703, 4.803, 4.149], [6.78, 0.025, 2.588], [9.005, 1.122, 2.754], [8.569, 10.401, 9.53], [2.209, 9.501, 6.294], [0.74, 3.11, 2.221], [1.892, 4.748, 0.956], [10.071, 1.879, 0.052], [6.239, 9.866, 8.527], [4.075, 8.243, 7.547], [9.8, 5.996, 7.814], [7.956, 2.597, 4.517], [0.693, 8.807, 1.327], [6.897, 2.359, 7.372], [9.029, 8.447, 2.376], [4.361, 1.263, 7.241], [4.559, 4.098, 2.064], [7.496, 8.821, 4.785], [8.508, 4.191, 6.492], [0.692, 4.192, 6.71], [3.118, 2.29, 3.577], [10.433, 4.354, 4.16], [6.273, 7.226, 9.033], [1.891, 8.317, 3.879], [4.485, 1.321, 1.539], [5.963, 4.906, 4.463], [0.886, 6.555, 5.411], [0.592, 4.062, 9.491], [10.164, 1.812, 5.203], [1.069, 0.269, 3.517], [0.738, 9.656, 9.304], [3.199, 9.435, 1.767], [6.794, 8.553, 0.627], [5.269, 2.437, 9.362], [9.562, 2.268, 7.856], [10.294, 10.486, 7.035], [3.948, 7.677, 4.801], [8.475, 6.307, 5.18], [5.61, 8.189, 3.216], [2.602, 6.593, 2.232], [9.532, 5.335, 0.732], [5.974, 4.942, 7.481], [8.501, 3.559, 2.441], [3.103, 2.856, 10.444], [3.203, 0.017, 9.277], [2.799, 8.219, 9.93], [3.035, 3.586, 7.917], [1.444, 1.721, 8.93], [8.727, 8.402, 7.681], [10.158, 9.226, 4.918]], "Ti": [[6.134, 0.603, 7.326], [2.975, 0.835, 2.536], [7.555, 8.866, 9.412], [7.226, 8.827, 2.437], [4.86, 6.606, 7.775], [2.315, 7.642, 5.786], [10.35, 7.497, 8.625], [1.208, 2.871, 0.269], [3.629, 8.033, 2.901], [0.388, 9.105, 3.191], [2.618, 9.177, 8.18], [4.48, 3.915, 3.871], [0.84, 0.327, 5.569], [9.91, 2.516, 3.43], [2.01, 9.766, 0.316], [8.527, 2.249, 6.205], [2.59, 4.302, 6.384], [9.96, 7.191, 1.079], [8.777, 9.343, 6.122], [7.021, 5.421, 5.809], [4.848, 2.845, 0.724], [5.701, 8.516, 5.105], [10.033, 5.417, 5.634], [3.272, 1.971, 8.761], [5.918, 6.63, 0.238], [9.939, 4.123, 8.226], [6.49, 3.661, 8.684]]}}, "run_times": ["melt and quench on the learned potential PET-MAD-S 1.6 (with VASP's single points, to correct its pressure), 6 runs (98 to 102 atoms): 7,052 to 11,091 s each on 4 vCPUs (AMD EPYC).", "r²SCAN+rVV10 relaxation in VASP, 6 runs (98 to 102 atoms): 688 to 1,070 s each on 16 vCPUs (AMD EPYC, Intel Xeon).", "r²SCAN response to a field in VASP, 4 runs (98 to 102 atoms): 1,358 to 2,950 s each on 16 vCPUs (AMD EPYC, Intel Xeon).", "r²SCAN+rVV10 force constants in VASP, 4 runs (98 to 102 atoms): 827 to 2,425 s each on 16 vCPUs (AMD EPYC).", "r²SCAN+rVV10 elastic constants in VASP, 6 runs (98 to 102 atoms): 1,612 to 3,841 s each on 16 vCPUs (AMD EPYC, Intel Xeon).", "HSE06 levels in VASP, 4 runs (98 to 102 atoms): 274 to 388 s each on 16 vCPUs (AMD EPYC, Intel Xeon).", "r²SCAN optical spectrum in VASP, 4 runs (98 to 102 atoms): 700 to 956 s each on 16 vCPUs (AMD EPYC, Intel Xeon)."]}